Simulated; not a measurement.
{"material": "AlN with Y on 16.7% of the cation sites, with the dopants filling whole columns along c, stress-free", "wanted": "its permittivity, stiffness and piezoelectric constants", "series": ["AlN with 8 Y on cation sites, in a cell of 48 formula units, stress-free: the dopants' arrangement changes", "AlN with 8 X on cation sites, in a cell of 48 formula units, with the dopants filling whole columns along c, stress-free: the element X changes", "AlN with n Y on cation sites, in a cell of 48 formula units, with the dopants filling whole columns along c, stress-free: the number n changes"], "method": "Plane-wave PAW DFT in our DFT code, at 0 K, in a neutral periodic cell of 48 formula units, Al40Y8N48, with a smooth cutoff centred at 570 eV (510 in HSE06). Structures were searched with the learned potential PET-MAD, and relaxed on the forces of r²SCAN+rVV10. The cell's a and c are relaxed, and it keeps its hexagonal shape. Values in r²SCAN, PBEsol, LDA and HSE06 are each relaxed again in that functional, on its own lattice. Gaps are between the last filled and the first empty level on four k-points that include Γ, after a search for lower electronic states. Optical permittivities and Born charges are by perturbation theory, on k-points that our DFT code refines. The ions' harmonic response, the stiffness and the Berry phases are by finite differences on the k-point (¼, ¼, ¼), and in HSE06 on those four points.", "definitions": "Permittivities are relative and at fixed strain, stiffnesses are at fixed field, and piezoelectric constants are the proper ones. All are those of one domain, with no part from moving walls, hopping defects or a change of phase. Axis 3 is c, from a cation to the anion that it bonds along c, and the tensors are averaged about it. d33f = e33/C33 and e31f = e31 − e33·C13/C33 are a clamped film's, kt² = e33²/(e33² + ε₀·ε33·C33), and the sound speed is the longitudinal one at open circuit. The effective polar frequency is that at which one vibration with all the Born charges' strength would give the ions' part of the permittivity. The shifts are means along axis 3, for a field or a strain along it, and linearity is tested only there. Coordinations are Hoppe's effective ones.", "known_errors": ["Mean errors of r²SCAN+rVV10 against measurements at room temperature, with marks that were set beforehand: undoped wurtzites' stiffness, 5% on 15 values (mark 10%); undoped wurtzites' piezoelectric constants, 17% on 6 values (mark 20%); undoped wurtzites' static permittivity, 8% on 5 values (mark 15%); AlScN's stiffness, 5% on 14 values (mark 10%) and 8% on 6 changes with doping (mark 50%); AlScN's piezoelectric constants e, 10% on 11 values (mark 20%) and 22% on 2 changes with doping (mark 50%); AlScN's piezoelectric constants d, 13% on 7 values (mark 30%); d33 in wurtzite alloys other than AlScN, 57% on 4 values (mark 30%), which misses; their gain in d33, 37% on 6 changes with doping (mark 50%); AlN alloys' coupling, 36% on 7 values (mark 30%) and 65% on 2 changes with doping (mark 50%), which misses; AlN alloys' sound speed, 6% on 5 values (mark 7%) and 20% on 3 changes with doping (mark 50%); AlN alloys' static permittivity, 19% on 8 values (mark 20%); wurtzites' optical permittivity, 12% on 11 values (mark 10%) and 37% on 5 changes with doping (mark 50%), which misses.", "For AlN and its alloys alone, the sizes were off by these amounts: static permittivity −35 to +15% (9 values); constants e −13 to +24% (14 values); constants d −22 to +28% (9 values); coupling −4 to +94% (7 values); stiffness −16 to +14% (19 values); optical permittivity −6 to −3% (3 values).", "Most alloys' measured values are films' or resonators', and laboratories differ by up to about half, so that error may not all be the method's. Strained films, GaN's piezoelectric constants and hosts other than AlN, GaN and ZnO weren't checked against measurements.", "Against denser k-meshes, in three alloys, the semilocal permittivities, stiffnesses and e33 moved by 0.2% at most, and the shears' e by under 2%.", "In 8 polar cells VASP, along our DFT code's patterns of shifts, differed on average by 12.6% in the ions' part of ε33, 1.2% in e33 and 0.3% in C33.", "In 12 nitride alloys, the standard deviation between two or three quasi-random arrangements was 0 to 8% in e33, 1 to 12% in d33f and 0 to 5% in ε33."], "phases": {"wurtzite": {"static_permittivity_33": {"r²SCAN+rVV10": 11.01, "r²SCAN": 11.09, "PBEsol": 11.8, "LDA": 11.5, "HSE06": 11.06}, "static_permittivity_11": {"r²SCAN+rVV10": 9.28, "r²SCAN": 9.3, "PBEsol": 9.81, "LDA": 9.61, "HSE06": 9.13}, "optical_permittivity_33": {"r²SCAN+rVV10": 4.76, "r²SCAN": 4.74, "PBEsol": 5.21, "LDA": 5.12, "HSE06": 4.61}, "optical_permittivity_11": {"r²SCAN+rVV10": 4.74, "r²SCAN": 4.71, "PBEsol": 5.16, "LDA": 5.09, "HSE06": 4.57}, "e33_C_per_m2": {"r²SCAN+rVV10": 1.69, "r²SCAN": 1.65, "PBEsol": 1.82, "LDA": 1.88, "HSE06": 1.73}, "e31_C_per_m2": {"r²SCAN+rVV10": -0.67, "r²SCAN": -0.65, "PBEsol": -0.71, "LDA": -0.74, "HSE06": -0.68}, "e15_C_per_m2": {"r²SCAN+rVV10": -0.4, "r²SCAN": -0.38, "PBEsol": -0.41, "LDA": -0.43, "HSE06": -0.38}, "d33_pm_per_V": {"r²SCAN+rVV10": 7.4, "r²SCAN": 7.2, "PBEsol": 9.1, "LDA": 9.0, "HSE06": 7.8}, "d31_pm_per_V": {"r²SCAN+rVV10": -3.2, "r²SCAN": -3.1, "PBEsol": -3.9, "LDA": -3.8, "HSE06": -3.3}, "d15_pm_per_V": {"r²SCAN+rVV10": -3.9, "r²SCAN": -3.7, "PBEsol": -4.4, "LDA": -4.5, "HSE06": -3.8}, "d33f_pm_per_V": {"r²SCAN+rVV10": 5.22, "r²SCAN": 5.11, "PBEsol": 6.2, "LDA": 6.07, "HSE06": 5.45}, "e31f_C_per_m2": {"r²SCAN+rVV10": -1.25, "r²SCAN": -1.21, "PBEsol": -1.4, "LDA": -1.45, "HSE06": -1.29}, "thickness_coupling_kt2_percent": {"r²SCAN+rVV10": 8.3, "r²SCAN": 7.9, "PBEsol": 9.7, "LDA": 10.1, "HSE06": 8.8}, "C33_GPa": {"r²SCAN+rVV10": 324, "r²SCAN": 322, "PBEsol": 294, "LDA": 309, "HSE06": 318}, "C11_GPa": {"r²SCAN+rVV10": 322, "r²SCAN": 321, "PBEsol": 302, "LDA": 316, "HSE06": 323}, "C12_GPa": {"r²SCAN+rVV10": 147, "r²SCAN": 144, "PBEsol": 142, "LDA": 150, "HSE06": 146}, "C13_GPa": {"r²SCAN+rVV10": 111, "r²SCAN": 109, "PBEsol": 111, "LDA": 117, "HSE06": 112}, "C44_GPa": {"r²SCAN+rVV10": 100, "r²SCAN": 101, "PBEsol": 93, "LDA": 96, "HSE06": 102}, "sound_speed_along_c_km_per_s": {"r²SCAN+rVV10": 9.71, "r²SCAN": 9.69, "PBEsol": 9.35, "LDA": 9.49, "HSE06": 9.66}, "gap_eV": {"r²SCAN+rVV10": 3.73, "r²SCAN": 3.76, "PBEsol": 3.26, "LDA": 3.23, "HSE06": 4.55}, "lattice_constants_A": {"r²SCAN+rVV10": [3.225, 5.06], "r²SCAN": [3.229, 5.069], "PBEsol": [3.231, 5.059], "LDA": [3.206, 5.018], "HSE06": [3.226, 5.053]}, "what_explains_them_in_r²SCAN+rVV10": {"c_over_a": 1.569, "mean_u": 0.3881, "least_and_most_buckling_of_a_column_A": [0.18, 0.69], "volume_per_cation_site_A3": 22.78, "density_g_per_cm3": 3.74, "by_element": {"Al": {"coordination": 4.0, "bond_A": 1.902, "bader_charge_e": 2.49, "born_charge_11_33_e": [2.58, 2.62], "shift_against_N_pm_per_MV_per_cm": 0.23, "shift_against_N_pm_per_percent_of_strain": 0.92}, "Y": {"coordination": 4.2, "bond_A": 2.245, "bader_charge_e": 1.99, "born_charge_11_33_e": [3.3, 3.48], "shift_against_N_pm_per_MV_per_cm": 0.48, "shift_against_N_pm_per_percent_of_strain": 1.86}, "N": {"coordination": 3.6, "bond_A": 1.917, "bader_charge_e": -2.41, "born_charge_11_33_e": [-2.7, -2.77]}}, "largest_shear_stress_that_the_held_shape_leaves_GPa": 1.4, "effective_polar_frequency_11_33_per_cm": [597, 520], "ions'_part_of_the_permittivity_33": {"linear": 6.25, "between fields of ±1 MV/cm": 6.24}, "with_the_ions_clamped": {"e33_C_per_m2": -0.46, "C33_GPa": 422}, "ions'_part_of_e33_C_per_m2": {"linear": 2.15, "between strains of ±0.5%": 2.15}}}}, "changes": {"from": "AlN with Y on 16.7% of the cation sites, stress-free", "the wurtzite phase's static permittivity along c": {"r²SCAN+rVV10": -0.34, "r²SCAN": -0.31, "PBEsol": -0.32, "LDA": -0.33, "HSE06": -0.28, "methods_agree_on_the_sign": "yes"}, "the wurtzite phase's e33, in C/m²": {"r²SCAN+rVV10": -0.1, "r²SCAN": -0.09, "PBEsol": -0.09, "LDA": -0.1, "HSE06": -0.1, "methods_agree_on_the_sign": "yes"}, "the wurtzite phase's d33 with its plane clamped, in pm/V": {"r²SCAN+rVV10": -0.93, "r²SCAN": -0.87, "PBEsol": -0.98, "LDA": -1.05, "HSE06": -0.93, "methods_agree_on_the_sign": "yes"}, "the wurtzite phase's thickness coupling kt², in %": {"r²SCAN+rVV10": -1.6, "r²SCAN": -1.4, "PBEsol": -1.6, "LDA": -1.7, "HSE06": -1.6, "methods_agree_on_the_sign": "yes"}, "the wurtzite phase's C33, in GPa": {"r²SCAN+rVV10": 33, "r²SCAN": 31, "PBEsol": 29, "LDA": 31, "HSE06": 31, "methods_agree_on_the_sign": "yes"}}, "r²SCAN+rVV10_structure_of_the_wurtzite_phase": {"cell_A": [[9.674, 0.0, 0.0], [0.0, 11.171, 0.0], [0.0, 0.0, 10.12]], "fractional_positions": {"Al": "0.9910 0.0016 0.0000; 0.1595 0.2524 0.9986; 0.0022 0.1668 0.2494; 0.1555 0.4168 0.2532; 0.9910 0.0016 0.5000; 0.1595 0.2524 0.4986; 0.0022 0.1668 0.7494; 0.1555 0.4168 0.7532; 0.9903 0.4973 0.0008; 0.1540 0.7557 0.0001; 0.0058 0.6656 0.2491; 0.1532 0.9152 0.2528; 0.9903 0.4973 0.5008; 0.1540 0.7556 0.5001; 0.0058 0.6656 0.7491; 0.1532 0.9152 0.7528; 0.5082 0.2398 0.0018; 0.3282 0.1656 0.2518; 0.5082 0.2398 0.5018; 0.3282 0.1656 0.7518; 0.5011 0.7589 0.0017; 0.3222 0.6860 0.2519; 0.5026 0.9213 0.2510; 0.5011 0.7589 0.5017; 0.3222 0.6860 0.7519; 0.5026 0.9213 0.7510; 0.6775 0.9967 0.9983; 0.8352 0.2470 0.9992; 0.6744 0.1534 0.2479; 0.8446 0.4086 0.2527; 0.6775 0.9967 0.4983; 0.8352 0.2470 0.4992; 0.6744 0.1534 0.7479; 0.8446 0.4086 0.7527; 0.6806 0.4943 0.0088; 0.8429 0.7537 0.0027; 0.8428 0.9202 0.2497; 0.6806 0.4943 0.5088; 0.8429 0.7537 0.5027; 0.8428 0.9202 0.7497", "Y": "0.3307 0.9971 0.9929; 0.5048 0.4003 0.2468; 0.3307 0.9971 0.4929; 0.5048 0.4003 0.7468; 0.3233 0.5107 0.9933; 0.3233 0.5107 0.4933; 0.6696 0.6750 0.2453; 0.6696 0.6750 0.7453", "N": "0.0002 0.0065 0.1887; 0.1667 0.2520 0.1888; 0.9993 0.1641 0.4399; 0.1382 0.4079 0.4376; 0.0002 0.0065 0.6887; 0.1667 0.2520 0.6888; 0.9993 0.1641 0.9399; 0.1382 0.4079 0.9376; 0.9991 0.5002 0.1897; 0.1595 0.7547 0.1879; 0.9989 0.6609 0.4396; 0.1349 0.9101 0.4372; 0.9991 0.5002 0.6897; 0.1595 0.7547 0.6879; 0.9989 0.6609 0.9396; 0.1349 0.9101 0.9372; 0.3246 0.9982 0.2250; 0.5027 0.2110 0.1838; 0.3323 0.1924 0.4354; 0.5192 0.4069 0.4749; 0.3246 0.9982 0.7250; 0.5027 0.2110 0.6838; 0.3323 0.1924 0.9354; 0.5192 0.4069 0.9749; 0.3150 0.5154 0.2245; 0.4758 0.7668 0.1836; 0.3292 0.7037 0.4369; 0.5283 0.9117 0.4336; 0.3150 0.5154 0.7245; 0.4758 0.7668 0.6836; 0.3292 0.7037 0.9369; 0.5283 0.9117 0.9336; 0.6746 0.9920 0.1878; 0.8363 0.2446 0.1905; 0.6733 0.1609 0.4380; 0.8349 0.4106 0.4410; 0.6746 0.9920 0.6878; 0.8363 0.2446 0.6905; 0.6733 0.1609 0.9380; 0.8349 0.4106 0.9410; 0.6934 0.4888 0.1918; 0.8619 0.7634 0.1872; 0.6692 0.6655 0.4748; 0.8354 0.9156 0.4384; 0.6934 0.4888 0.6918; 0.8619 0.7634 0.6872; 0.6692 0.6655 0.9748; 0.8354 0.9156 0.9384"}}, "run_times": ["one phase's search with PET-MAD, and its r²SCAN+rVV10 relaxations in our DFT code, 2 runs (96 atoms): 167 to 174 s each on 8 vCPUs (AMD EPYC, Intel Xeon).", "r²SCAN+rVV10 relaxations and responses to fields and strains, for 1 phase, in our DFT code (96 atoms): 1,234 s on 16 vCPUs (AMD EPYC 9755).", "the phases relaxed again in r²SCAN, in our DFT code, with steps from PET-MAD (96 atoms): 43 s on 8 vCPUs (AMD EPYC).", "r²SCAN relaxations and responses to fields and strains, for 1 phase, in our DFT code (96 atoms): 914 s on 16 vCPUs (AMD EPYC 9755).", "the phases relaxed again in PBEsol, in our DFT code, with steps from PET-MAD (96 atoms): 45 s on 8 vCPUs (AMD EPYC).", "PBEsol relaxations and responses to fields and strains, for 1 phase, in our DFT code (96 atoms): 248 s on 16 vCPUs (AMD EPYC).", "the phases relaxed again in LDA, in our DFT code, with steps from PET-MAD (96 atoms): 85 s on 8 vCPUs (Intel Xeon).", "LDA relaxations and responses to fields and strains, for 1 phase, in our DFT code (96 atoms): 413 s on 16 vCPUs (Intel Xeon).", "HSE06 relaxations and responses to fields and strains, for 1 phase, in our DFT code (96 atoms): 9,319 s on 16 vCPUs (Intel Xeon Platinum 8259CL)."]}